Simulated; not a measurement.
{"subject": "Diffusion of In along the Σ3 (112)[1-10] symmetric tilt boundary of Cu (fcc)", "series": ["Solutes and the host's own atoms diffusing along the Σ3 (112)[1-10] symmetric tilt boundary of Cu (fcc), in which the moving element changes", "Diffusion of In along grain boundaries of Cu (fcc), in which the boundary changes", "Diffusion of In along the Σ3 (112)[1-10] symmetric tilt boundary of metals, in which the host changes"], "method": "Plane-wave PAW r²SCAN, at a cutoff of 450 eV, with no spin–orbit coupling, zero-point energy, tunnelling or entropy. The periodic cell has 232 sites and one defect, 8.0 Å from its images. Its size is fixed, as are the atoms at its second boundary, 21.3 Å away. The perfect crystal's cell has 108 sites, and meshes that are about as dense. A learned potential proposed the defect's forms and the hops between them, some of several atoms at once, within about 4.5 Å of the boundary. An optimiser of ours then relaxed on r²SCAN's forces the forms that might be lowest, and the forms and saddles of the lowest routes, aiming at 0.03 eV/Å, on 6 k-points and with a Gaussian smearing of 0.25 eV. Those runs had no spin. It passed by those of the host's hops that the potential, corrected by the case's DFT results, put about 0.3 eV or more under their route's top. For some lesser hop it found only a path that stays under the route's top, and no saddle. Hops in which atoms pass from site to site in a ring round the cell were left out. Each relaxed hop was traced from end to end, in steps that move no atom by more than about 1 Å, so a short one may have no points but its ends and its top. No frequencies were calculated. Each energy is a single point on 21 k-points, with a search for lower electronic states, extrapolated from a smearing of 0.15 eV. There the program solves a few k-points and interpolates to the rest, and the search's trials take a coarser mesh. The other methods are such single points on r²SCAN's deciding structures, on 21 k-points, scaled to their own volume of Cu: PBEsol (360 eV, lengths × 0.9964) and RPBE (360 eV, lengths × 1.0269). Lengths, charges and moments are r²SCAN's. A route is a chain of hops that carries In on without end, at least partly along the named direction, and its migration barrier is its highest point over that defect's lowest form. A guest and its vacancy or extra atom travel together, within about half the cell's width, so routes on which they part are left out. Each activation energy counts from the lowest state in its own cell, so where the boundary binds the mover it can have a higher one than the crystal and still carry more. An activation energy adds the cost of forming that defect from the lowest state of In in the same cell, with the host's atoms taken from or given to the perfect crystal.", "known_errors": "In random cases without a gap, a second search, twice as hard and on another potential, changed the easiest direction's value by 0.03 eV on average (2% of the mean value), and by over 0.1 eV in 4 of 32, and the other direction's by 0.02 eV on average (1% of the mean value), and by over 0.1 eV in 3 of 32. In tests, mostly of metals' grain boundaries, a new search in a cell of about twice the area changed the easiest direction's value by 0.15 eV on average (8% of the mean value), and by over 0.1 eV in 7 of 12, and the other direction's by 0.13 eV on average (6% of the mean value), and by over 0.1 eV in 3 of 11. One ordered boundary or interface at 0 K isn't a real one, which is more disordered and has many routes.", "lab_check": "This sort missed its lab check, of activation energies in metals. Differences between guests in one metal were off by 0.41 eV, or 148% of their measured size. Differences between metals' self-diffusion were off by 0.50 eV, or 54% of their measured size. Most guests' measurements are of the triple product, which includes segregation, and were compared with the route's top over the guest in the perfect crystal. The median of three of our higher-energy boundaries stood for a polycrystal. Each was taken in its easiest direction, though a real polycrystal needs the harder ones too.", "clean_boundary": {"method": "r²SCAN", "crystal": "fcc", "sigma": 3, "disorientation_deg": 60.0, "energy_J_m2": 0.657, "excess_volume_A": 0.1, "work_of_separation_J_m2": 2.94, "roomiest_hole_radius_A": 1.91, "roomiest_hole_radius_in_the_bulk_A": 1.79, "repeat_in_coincidence_cells": 1, "found_by": "A search of 1,000 trials on interatomic potentials, ranked by the learned PET-MAD, varied the grains' slide, the boundary's number of atoms and its repeat, at the crystal's composition. r²SCAN relaxed the lowest candidates, and this is the lowest of those that ended soundly, or the simplest that ties with it."}, "doubts": ["Some of these results are doubtful; see the notes after them."], "in_the_perfect_crystal": [{"defect": "In on a site", "searched": {"PET-MAD": {"starts": 5, "forms": 1}, "r²SCAN": {"forms": 1}}, "forms": [{"form": "A", "In": {"neighbours_A": {"Cu": [2.61, 2.61, 2.61, 2.61, 2.61, 2.62, 2.62, 2.62, 2.62, 2.62, 2.62, 2.62]}, "next_atom_beyond_those_A": 3.58, "Voronoi_volume_A3": 12.6, "from_the_nearest_Cu_site_A": 0.0, "Bader_charge_e": 0.42}, "over_the_lowest_form_eV": {"r²SCAN": 0.0}}], "lowest_form_over_the_lowest_state_of_In_here_eV": {"r²SCAN": 0.0, "PBEsol": 0.0, "RPBE": 0.0}}, {"defect": "In in place of Cu, with one Cu vacancy", "searched": {"PET-MAD": {"starts": 20, "forms": 5, "paths": 9}, "r²SCAN": {"forms": 2, "paths": 2, "further_tops_looked_at": 1}}, "forms": [{"form": "A", "In": {"neighbours_A": {"Cu": [2.56, 2.56, 2.56, 2.56, 2.61, 2.61, 2.69, 2.69, 2.69, 2.69, 2.76]}, "next_atom_beyond_those_A": 3.38, "Voronoi_volume_A3": 14.1, "from_the_nearest_Cu_site_A": 0.22, "Bader_charge_e": 0.43}, "emptiest_Cu_site_before_it_was_emptied": {"neighbours_A": {"Cu": [2.53, 2.53, 2.53, 2.53, 2.53, 2.53, 2.53, 2.53, 2.53, 2.53, 2.53, 2.53]}, "next_atom_beyond_those_A": 3.58, "Voronoi_volume_A3": 11.4}, "nearest_atom_to_that_site_now_A": 2.31, "In_to_that_A": 2.31, "over_the_lowest_form_eV": {"r²SCAN": 0.0}}, {"form": "B", "In": {"neighbours_A": {"Cu": [2.61, 2.61, 2.61, 2.61, 2.61, 2.62, 2.62, 2.62, 2.62, 2.62, 2.62, 2.62]}, "next_atom_beyond_those_A": 3.56, "Voronoi_volume_A3": 12.7, "from_the_nearest_Cu_site_A": 0.02, "Bader_charge_e": 0.42}, "emptiest_Cu_site_before_it_was_emptied": {"neighbours_A": {"Cu": [2.53, 2.53, 2.53, 2.53, 2.53, 2.53, 2.53, 2.53, 2.53, 2.53, 2.53, 2.53]}, "next_atom_beyond_those_A": 3.58, "Voronoi_volume_A3": 11.4}, "nearest_atom_to_that_site_now_A": 2.43, "In_to_that_A": 4.36, "over_the_lowest_form_eV": {"r²SCAN": 0.29}}], "lowest_form_over_the_lowest_state_of_In_here_eV": {"r²SCAN": 0.86, "PBEsol": 0.96, "RPBE": 0.75}, "main_hops": [{"hop": 1, "between_forms": ["A", "A"], "atoms_that_move_A": [["In", 2.09]], "In_at_the_top": {"neighbours_A": {"Cu": [2.46, 2.46, 2.46, 2.46, 2.78, 2.79, 2.79, 2.79]}, "next_atom_beyond_those_A": 3.32, "Voronoi_volume_A3": 15.6, "Bader_charge_e": 0.5}, "top_over_its_two_ends_eV": {"r²SCAN": [0.43, 0.43]}, "top_over_the_lowest_form_eV": {"r²SCAN": 0.43}}, {"hop": 2, "between_forms": ["A", "B"], "atoms_that_move_A": [["Cu", 2.42]], "Cu_at_the_top": {"neighbours_A": {"Cu": [2.34, 2.34, 2.34, 2.35]}, "next_atom_beyond_those_A": 2.74, "Voronoi_volume_A3": 14.5, "Bader_charge_e": 0.07}, "top_over_its_two_ends_eV": {"r²SCAN": [0.83, 0.54]}, "top_over_the_lowest_form_eV": {"r²SCAN": 0.83}}], "lowest_route_in_any_direction": {"hops_in_a_repeat": 7, "repeat_A": 2.53, "highest_hop": 2, "migration_barrier_eV": {"r²SCAN": 0.83, "PBEsol": 0.84, "RPBE": 0.71}}}, {"defect": "In as an interstitial, or on a site beside an interstitial Cu atom", "not_calculated": "The learned potential put this defect's forms, and any routes that it found, over 1 eV above another's."}], "at_the_boundary": [{"defect": "In on a site", "searched": {"PET-MAD": {"starts": 28, "forms": 12}, "r²SCAN": {"forms": 3}}, "forms": [{"form": "A", "In": {"height_A": 0.9, "neighbours_A": {"Cu": [2.55, 2.59, 2.59, 2.62, 2.62, 2.63, 2.63, 2.67, 2.88, 2.88, 2.94, 2.94, 3.01]}, "next_atom_beyond_those_A": 3.42, "Voronoi_volume_A3": 13.9, "from_the_nearest_Cu_site_A": 0.13, "Bader_charge_e": 0.47}, "over_the_lowest_form_eV": {"r²SCAN": 0.0}}, {"form": "B", "In": {"height_A": 3.18, "neighbours_A": {"Cu": [2.56, 2.56, 2.57, 2.61, 2.61, 2.64, 2.64, 2.79, 2.79, 2.82, 2.82, 2.85, 2.88]}, "next_atom_beyond_those_A": 3.49, "Voronoi_volume_A3": 13.4, "from_the_nearest_Cu_site_A": 0.07, "Bader_charge_e": 0.45}, "over_the_lowest_form_eV": {"r²SCAN": 0.08}}], "lowest_form_over_the_lowest_state_of_In_here_eV": {"r²SCAN": 0.0, "PBEsol": 0.0, "RPBE": 0.0}}, {"defect": "In in place of Cu, with one Cu vacancy", "searched": {"PET-MAD": {"starts": 272, "forms": 253, "paths": 394}, "r²SCAN": {"forms": 30, "paths": 16, "further_tops_looked_at": 15}}, "forms": [{"form": "A", "In": {"height_A": 1.59, "neighbours_A": {"Cu": [2.59, 2.59, 2.67, 2.67, 2.67, 2.68, 2.68, 2.79, 2.8]}, "next_atom_beyond_those_A": 3.12, "Voronoi_volume_A3": 15.7, "from_the_nearest_Cu_site_A": 0.27, "Bader_charge_e": 0.48}, "emptiest_Cu_site_before_it_was_emptied": {"height_A": 2.53, "neighbours_A": {"Cu": [2.41, 2.46, 2.48, 2.5, 2.5, 2.53, 2.53, 2.53, 2.53, 2.58, 2.58]}, "next_atom_beyond_those_A": 3.49, "Voronoi_volume_A3": 11.7}, "nearest_atom_to_that_site_now_A": 1.38, "In_to_that_A": 4.21, "host_atoms_well_off_their_sites": 6, "over_the_lowest_form_eV": {"r²SCAN": 0.0}}, {"form": "B", "In": {"height_A": 0.59, "neighbours_A": {"Cu": [2.59, 2.59, 2.67, 2.67, 2.67, 2.68, 2.69, 2.79, 2.79]}, "next_atom_beyond_those_A": 3.12, "Voronoi_volume_A3": 15.7, "from_the_nearest_Cu_site_A": 0.34, "Bader_charge_e": 0.48}, "emptiest_Cu_site_before_it_was_emptied": {"height_A": 0.14, "neighbours_A": {"Cu": [2.41, 2.44, 2.49, 2.49, 2.53, 2.53, 2.54, 2.54, 2.55, 2.55, 2.56]}, "next_atom_beyond_those_A": 3.46, "Voronoi_volume_A3": 11.7}, "nearest_atom_to_that_site_now_A": 2.16, "In_to_that_A": 2.16, "over_the_lowest_form_eV": {"r²SCAN": 0.0}}, {"form": "C", "In": {"height_A": 0.96, "neighbours_A": {"Cu": [2.54, 2.54, 2.6, 2.65, 2.66, 2.71, 2.76, 2.78, 2.8, 2.85, 2.89, 3.05]}, "next_atom_beyond_those_A": 3.3, "Voronoi_volume_A3": 14.8, "from_the_nearest_Cu_site_A": 0.37, "Bader_charge_e": 0.46}, "emptiest_Cu_site_before_it_was_emptied": {"height_A": 0.92, "neighbours_A": {"Cu": [2.42, 2.42, 2.45, 2.45, 2.45, 2.45, 2.49, 2.49, 2.52, 2.53, 2.53, 2.93]}, "next_atom_beyond_those_A": 3.57, "Voronoi_volume_A3": 11.0}, "nearest_atom_to_that_site_now_A": 2.1, "In_to_that_A": 2.1, "over_the_lowest_form_eV": {"r²SCAN": 0.06}}, {"form": "D", "In": {"height_A": 3.16, "neighbours_A": {"Cu": [2.53, 2.54, 2.65, 2.68, 2.7, 2.72, 2.73, 2.74, 2.76, 2.79, 2.84, 2.86]}, "next_atom_beyond_those_A": 3.48, "Voronoi_volume_A3": 14.6, "from_the_nearest_Cu_site_A": 0.27, "Bader_charge_e": 0.46}, "emptiest_Cu_site_before_it_was_emptied": {"height_A": 2.96, "neighbours_A": {"Cu": [2.42, 2.42, 2.43, 2.43, 2.46, 2.46, 2.48, 2.5, 2.5, 2.53, 2.53]}, "next_atom_beyond_those_A": 3.19, "Voronoi_volume_A3": 11.0}, "nearest_atom_to_that_site_now_A": 2.2, "In_to_that_A": 2.2, "over_the_lowest_form_eV": {"r²SCAN": 0.08}}, {"form": "E", "In": {"height_A": 0.92, "neighbours_A": {"Cu": [2.51, 2.56, 2.57, 2.67, 2.69, 2.71, 2.77, 2.79, 2.87, 2.93, 3.02, 3.03]}, "next_atom_beyond_those_A": 3.21, "Voronoi_volume_A3": 15.4, "from_the_nearest_Cu_site_A": 0.27, "Bader_charge_e": 0.49}, "emptiest_Cu_site_before_it_was_emptied": {"height_A": 0.87, "neighbours_A": {"Cu": [2.44, 2.45, 2.45, 2.5, 2.5, 2.53, 2.53, 2.56, 2.71, 2.71, 2.79, 2.79]}, "next_atom_beyond_those_A": 3.19, "Voronoi_volume_A3": 12.0}, "nearest_atom_to_that_site_now_A": 2.16, "In_to_that_A": 2.29, "over_the_lowest_form_eV": {"r²SCAN": 0.26}}, {"form": "F", "In": {"height_A": 0.93, "neighbours_A": {"Cu": [2.56, 2.57, 2.6, 2.63, 2.63, 2.65, 2.65, 2.66, 2.82, 2.84, 2.91, 2.96, 2.96]}, "next_atom_beyond_those_A": 3.45, "Voronoi_volume_A3": 13.8, "from_the_nearest_Cu_site_A": 0.18, "Bader_charge_e": 0.44}, "emptiest_Cu_site_before_it_was_emptied": {"height_A": 0.14, "neighbours_A": {"Cu": [2.41, 2.44, 2.49, 2.49, 2.53, 2.53, 2.54, 2.54, 2.55, 2.55, 2.56]}, "next_atom_beyond_those_A": 3.46, "Voronoi_volume_A3": 11.7}, "nearest_atom_to_that_site_now_A": 2.13, "In_to_that_A": 3.64, "over_the_lowest_form_eV": {"r²SCAN": 0.44}}, {"form": "G", "In": {"height_A": 0.14, "neighbours_A": {"Cu": [2.56, 2.61, 2.62, 2.62, 2.63, 2.63, 2.63, 2.64, 2.64, 2.73, 2.73]}, "next_atom_beyond_those_A": 3.4, "Voronoi_volume_A3": 13.6, "from_the_nearest_Cu_site_A": 0.11, "Bader_charge_e": 0.42}, "emptiest_Cu_site_before_it_was_emptied": {"height_A": 0.87, "neighbours_A": {"Cu": [2.44, 2.45, 2.45, 2.5, 2.5, 2.53, 2.53, 2.56, 2.71, 2.71, 2.79, 2.79]}, "next_atom_beyond_those_A": 3.19, "Voronoi_volume_A3": 12.0}, "nearest_atom_to_that_site_now_A": 2.3, "In_to_that_A": 3.44, "over_the_lowest_form_eV": {"r²SCAN": 0.66}}], "main_hops": [{"hop": 1, "between_forms": ["E", "E"], "atoms_that_move_A": [["In", 2.04]], "In_at_the_top": {"height_A": 0.83, "neighbours_A": {"Cu": [2.43, 2.48, 2.68, 2.7, 2.7, 2.7, 2.81, 2.81]}, "next_atom_beyond_those_A": 3.27, "Voronoi_volume_A3": 16.8, "Bader_charge_e": 0.53}, "top_over_its_two_ends_eV": {"r²SCAN": [0.24, 0.24]}, "top_over_the_lowest_form_eV": {"r²SCAN": 0.5}}, {"hop": 2, "between_forms": ["E", "F"], "atoms_that_move_A": [["Cu", 2.11]], "Cu_at_the_top": {"height_A": 0.26, "neighbours_A": {"Cu": [2.41, 2.43, 2.48, 2.51, 2.63, 2.69, 2.78, 2.9], "In": [2.79]}, "next_atom_beyond_those_A": 3.12, "Voronoi_volume_A3": 15.0, "Bader_charge_e": 0.05}, "top_over_its_two_ends_eV": {"r²SCAN": [0.28, 0.1]}, "top_over_the_lowest_form_eV": {"r²SCAN": 0.54}}, {"hop": 3, "between_forms": ["B", "F"], "atoms_that_move_A": [["Cu", 2.45]], "Cu_at_the_top": {"height_A": 0.33, "neighbours_A": {"Cu": [2.32, 2.37, 2.42, 2.52, 2.54, 2.69, 2.93], "In": [2.63]}, "next_atom_beyond_those_A": 3.0, "Voronoi_volume_A3": 13.9, "Bader_charge_e": 0.01}, "top_over_its_two_ends_eV": {"r²SCAN": [0.57, 0.13]}, "top_over_the_lowest_form_eV": {"r²SCAN": 0.57}}, {"hop": 4, "between_forms": ["one that isn't listed", "one that isn't listed"], "atoms_that_move_A": [["Cu", 2.28]], "Cu_at_the_top": {"height_A": 1.34, "neighbours_A": {"Cu": [2.34, 2.37, 2.4, 2.51, 2.61, 2.72, 2.92], "In": [2.55]}, "next_atom_beyond_those_A": 3.02, "Voronoi_volume_A3": 14.7, "Bader_charge_e": 0.03}, "top_over_the_lowest_form_eV": {"r²SCAN": 1.05}}, {"hop": 5, "between_forms": ["B", "G"], "atoms_that_move_A": [["Cu", 2.61], ["In", 2.06]], "In_at_the_top": {"height_A": 0.15, "neighbours_A": {"Cu": [2.55, 2.57, 2.57, 2.6, 2.63, 2.64, 2.64, 2.64, 2.69, 2.71, 2.71]}, "next_atom_beyond_those_A": 3.35, "Voronoi_volume_A3": 13.5, "Bader_charge_e": 0.44}, "top_over_its_two_ends_eV": {"r²SCAN": [1.05, 0.4]}, "top_over_the_lowest_form_eV": {"r²SCAN": 1.05}}, {"hop": 6, "between_forms": ["one that isn't listed", "one that isn't listed"], "atoms_that_move_A": [["Cu", 2.46]], "Cu_at_the_top": {"height_A": 0.37, "neighbours_A": {"Cu": [2.36, 2.36, 2.38, 2.38]}, "next_atom_beyond_those_A": 2.67, "Voronoi_volume_A3": 14.2, "Bader_charge_e": 0.03}, "top_over_the_lowest_form_eV": {"r²SCAN": 1.06}}], "lowest_route_along_[1-10]": {"hops_in_a_repeat": 5, "repeat_A": {"[1-10]": 2.53, "[11-1]": 0.0}, "highest_hop": 3, "migration_barrier_eV": {"r²SCAN": 0.57, "PBEsol": 0.58, "RPBE": 0.5}}, "lowest_route_along_[11-1]": {"hops_in_a_repeat": 18, "repeat_A": {"[1-10]": 0.0, "[11-1]": 6.19}, "highest_hop": 6, "migration_barrier_eV": {"r²SCAN": 1.06, "PBEsol": 1.08, "RPBE": 0.91}}}, {"defect": "In as an interstitial, or on a site beside an interstitial Cu atom", "searched": {"PET-MAD": {"starts": 193, "forms": 79, "paths": 1213}, "r²SCAN": {"forms": 14, "paths": 7, "further_tops_looked_at": 43}}, "forms": [{"form": "A", "In": {"height_A": 0.8, "neighbours_A": {"Cu": [2.56, 2.61, 2.61, 2.63, 2.64, 2.64, 2.64, 2.66, 2.87, 2.98, 3.04, 3.12, 3.19]}, "next_atom_beyond_those_A": 3.37, "Voronoi_volume_A3": 14.6, "from_the_nearest_Cu_site_A": 0.08, "Bader_charge_e": 0.49}, "Cu_atom_farthest_off_a_site": {"height_A": 0.12, "neighbours_A": {"Cu": [2.21, 2.22, 2.34, 2.34, 2.37, 2.48, 2.48, 2.51, 2.66, 2.83]}, "next_atom_beyond_those_A": 3.35, "Voronoi_volume_A3": 10.9, "from_the_nearest_Cu_site_A": 1.31}, "In_to_that_A": 3.54, "host_atoms_well_off_their_sites": 2, "over_the_lowest_form_eV": {"r²SCAN": 0.0}}, {"form": "B", "In": {"height_A": 1.55, "neighbours_A": {"Cu": [2.6, 2.61, 2.63, 2.63, 2.66, 2.7, 2.7, 2.72, 2.73, 2.75, 2.79, 2.87, 3.07]}, "next_atom_beyond_those_A": 3.47, "Voronoi_volume_A3": 14.0, "from_the_nearest_Cu_site_A": 0.11, "Bader_charge_e": 0.46}, "Cu_atom_farthest_off_a_site": {"height_A": 0.11, "neighbours_A": {"Cu": [2.21, 2.24, 2.28, 2.42, 2.43, 2.45, 2.45, 2.47]}, "next_atom_beyond_those_A": 2.75, "Voronoi_volume_A3": 10.9, "from_the_nearest_Cu_site_A": 1.47}, "In_to_that_A": 2.75, "host_atoms_well_off_their_sites": 2, "over_the_lowest_form_eV": {"r²SCAN": 0.07}}, {"form": "C", "In": {"height_A": 0.07, "neighbours_A": {"Cu": [2.54, 2.59, 2.6, 2.61, 2.62, 2.63, 2.64, 2.66, 2.69, 2.74, 2.89, 2.92]}, "next_atom_beyond_those_A": 3.53, "Voronoi_volume_A3": 13.8, "from_the_nearest_Cu_site_A": 0.62, "Bader_charge_e": 0.47}, "Cu_atom_farthest_off_a_site": {"height_A": 1.1, "neighbours_A": {"Cu": [2.21, 2.27, 2.31, 2.38, 2.4, 2.51, 2.59, 2.64, 2.71], "In": [2.63]}, "next_atom_beyond_those_A": 3.35, "Voronoi_volume_A3": 11.3, "from_the_nearest_Cu_site_A": 1.55}, "In_to_that_A": 2.63, "host_atoms_well_off_their_sites": 5, "over_the_lowest_form_eV": {"r²SCAN": 0.32}}, {"form": "D", "In": {"height_A": 0.14, "neighbours_A": {"Cu": [2.36, 2.37, 2.47, 2.51, 2.52, 2.63, 2.66, 2.66, 2.67, 2.84]}, "next_atom_beyond_those_A": 3.26, "Voronoi_volume_A3": 12.9, "from_the_nearest_Cu_site_A": 1.26, "Bader_charge_e": 0.38}, "host_atoms_well_off_their_sites": 2, "over_the_lowest_form_eV": {"r²SCAN": 1.15}}], "main_hops": [{"hop": 1, "between_forms": ["A", "A"], "atoms_that_move_A": [["Cu", 3.57], ["Cu", 3.57], ["In", 2.47]], "In_at_the_top": {"height_A": 1.26, "neighbours_A": {"Cu": [2.45, 2.46, 2.47, 2.48, 2.53]}, "next_atom_beyond_those_A": 2.93, "Voronoi_volume_A3": 14.9, "Bader_charge_e": 0.52}, "top_over_its_two_ends_eV": {"r²SCAN": [0.86, 0.86]}, "top_over_the_lowest_form_eV": {"r²SCAN": 0.86}}, {"hop": 2, "between_forms": ["D", "one that isn't listed"], "atoms_that_move_A": [["In", 0.51]], "In_at_the_top": {"height_A": 0.33, "neighbours_A": {"Cu": [2.35, 2.45, 2.47, 2.53, 2.55, 2.57, 2.59, 2.6]}, "next_atom_beyond_those_A": 2.88, "Voronoi_volume_A3": 13.0, "Bader_charge_e": 0.37}, "top": "Its higher end, as no barrier was found between the two.", "top_over_the_lowest_form_eV": {"r²SCAN": 1.16}}, {"hop": 3, "between_forms": ["one that isn't listed", "one that isn't listed"], "atoms_that_move_A": [["In", 3.86], ["Cu", 2.93], ["Cu", 2.62], ["Cu", 0.84]], "In_at_the_top": {"height_A": 0.87, "neighbours_A": {"Cu": [2.36, 2.43, 2.46, 2.5, 2.53, 2.66, 2.67, 2.76, 2.98]}, "next_atom_beyond_those_A": 3.04, "Voronoi_volume_A3": 13.6, "Bader_charge_e": 0.46}, "top_over_the_lowest_form_eV": {"r²SCAN": 1.2}}, {"hop": 4, "between_forms": ["one that isn't listed", "one that isn't listed"], "atoms_that_move_A": [["Cu", 2.41], ["Cu", 2.02], ["In", 1.96]], "In_at_the_top": {"height_A": 0.32, "neighbours_A": {"Cu": [2.35, 2.43, 2.46, 2.5, 2.53, 2.66, 2.67, 2.75, 2.97]}, "next_atom_beyond_those_A": 3.03, "Voronoi_volume_A3": 13.6, "Bader_charge_e": 0.46}, "top_over_the_lowest_form_eV": {"r²SCAN": 1.2}}, {"hop": 5, "between_forms": ["C", "D"], "atoms_that_move_A": [["In", 2.33], ["Cu", 2.3], ["Cu", 1.2], ["Cu", 0.82]], "In_at_the_top": {"height_A": 0.03, "neighbours_A": {"Cu": [2.33, 2.42, 2.47, 2.55, 2.58, 2.61, 2.64, 2.71, 2.92, 2.94]}, "next_atom_beyond_those_A": 3.08, "Voronoi_volume_A3": 13.4, "Bader_charge_e": 0.42}, "top_over_its_two_ends_eV": {"r²SCAN": [0.88, 0.06]}, "top_over_the_lowest_form_eV": {"r²SCAN": 1.2}}], "lowest_route_along_[1-10]": {"hops_in_a_repeat": 4, "repeat_A": {"[1-10]": 2.53, "[11-1]": 0.0}, "highest_hop": 1, "migration_barrier_eV": {"r²SCAN": 0.86, "PBEsol": 0.9, "RPBE": 0.73}}, "lowest_route_along_[11-1]": {"hops_in_a_repeat": 6, "repeat_A": {"[1-10]": 2.53, "[11-1]": 6.19}, "highest_hop": 5, "migration_barrier_eV": {"r²SCAN": 1.2, "PBEsol": 1.23, "RPBE": 1.03}}}], "result": {"in the perfect crystal": {"carried_in_r²SCAN_by": "In in place of Cu, with one Cu vacancy", "activation_energy_eV": {"r²SCAN": 1.69, "PBEsol": 1.79, "RPBE": 1.46}}, "along [1-10]": {"carried_in_r²SCAN_by": "In in place of Cu, with one Cu vacancy", "activation_energy_eV": {"r²SCAN": 1.06, "PBEsol": 1.15, "RPBE": 0.92}}, "along [11-1]": {"carried_in_r²SCAN_by": "In in place of Cu, with one Cu vacancy", "activation_energy_eV": {"r²SCAN": 1.56, "PBEsol": 1.65, "RPBE": 1.33}}, "segregation_energy_eV_negative_if_bound": {"r²SCAN": -0.37, "PBEsol": -0.36, "RPBE": -0.31}, "easiest_top_over_the_lowest_state_in_the_perfect_crystal_eV": {"r²SCAN": 0.7, "PBEsol": 0.79, "RPBE": 0.6}, "easiest_direction_less_the_perfect_crystal_eV": {"r²SCAN": -0.63, "PBEsol": -0.64, "RPBE": -0.55}, "agreement": "The methods agree on the sign. In r²SCAN, PBEsol and RPBE the activation energy is lower along the boundary. They span 0.09 eV, or 14% of the largest.", "with_the_segregation_energy_counted": {"about": "That difference plus the segregation energy is the change in the activation energy of the flux of In, while it's dilute and in equilibrium with the perfect crystal. A strongly bound one soon fills its sites, and then gains less.", "easiest_direction_less_the_perfect_crystal_eV": {"r²SCAN": -1.0, "PBEsol": -1.01, "RPBE": -0.86}, "agreement": "The methods agree on the sign. In r²SCAN, PBEsol and RPBE that flux has a lower activation energy along the boundary. They span 0.15 eV, or 15% of the largest."}, "log10_rates": {"about": "The common logarithm of (kT/h) exp(−E/kT), per second, with that activation energy as E. The prefactor is assumed, and entropies and correlation are left out, so it may be off by a few powers of ten.", "at_100_C": {"easiest direction": {"r²SCAN": -1.4, "PBEsol": -2.6, "RPBE": 0.5, "spread": 3.1}, "perfect crystal": {"r²SCAN": -9.9, "PBEsol": -11.3, "RPBE": -6.8, "spread": 4.5}}, "at_400_C": {"easiest direction": {"r²SCAN": 5.2, "PBEsol": 4.5, "RPBE": 6.3, "spread": 1.8}, "perfect crystal": {"r²SCAN": 0.5, "PBEsol": -0.3, "RPBE": 2.2, "spread": 2.5}}}}, "structures": {"of": "In in place of Cu, with one Cu vacancy, at the boundary, relaxed in r²SCAN", "cell_A": [[5.0567, 6.1932, 0.0], [-5.0567, 6.1932, 0.0], [0.0, 0.0, 42.5377]], "boundary_at_z_A": 21.27, "symbols": "Cu Cu Cu Cu Cu Cu Cu Cu Cu Cu Cu Cu Cu Cu Cu Cu Cu Cu Cu Cu Cu Cu Cu Cu Cu Cu Cu Cu Cu Cu Cu Cu Cu Cu Cu Cu Cu Cu Cu Cu Cu Cu Cu Cu Cu Cu Cu Cu Cu Cu Cu Cu Cu Cu Cu Cu Cu Cu Cu Cu Cu Cu Cu Cu Cu Cu Cu Cu Cu Cu Cu Cu Cu Cu Cu Cu Cu Cu Cu Cu Cu Cu Cu Cu Cu Cu Cu Cu Cu Cu Cu Cu Cu Cu Cu Cu Cu Cu Cu Cu Cu Cu Cu Cu Cu Cu Cu Cu Cu Cu Cu Cu Cu Cu Cu Cu Cu Cu Cu Cu Cu Cu Cu Cu Cu Cu Cu Cu Cu Cu Cu Cu Cu Cu Cu Cu Cu Cu Cu Cu Cu Cu Cu Cu Cu Cu Cu Cu Cu Cu Cu Cu Cu Cu Cu Cu Cu Cu Cu Cu Cu Cu Cu Cu Cu Cu Cu Cu Cu Cu Cu Cu Cu Cu Cu Cu Cu Cu Cu Cu Cu Cu Cu Cu Cu Cu Cu Cu Cu Cu Cu Cu Cu Cu Cu Cu Cu Cu Cu Cu Cu Cu Cu Cu Cu Cu Cu Cu Cu Cu Cu Cu Cu Cu Cu Cu Cu Cu Cu Cu Cu Cu Cu Cu Cu Cu Cu Cu Cu Cu In", "lowest_form_A": [[-1.26, 10.34, 0.87], [-2.53, 6.25, 0.92], [-2.53, 9.82, 40.98], [-1.26, 11.95, 41.42], [-1.26, 8.12, 42.4], [1.26, 4.15, 0.87], [0.0, 0.06, 0.92], [0.0, 3.63, 40.98], [1.26, 5.76, 41.42], [1.26, 1.93, 42.4], [1.26, 10.34, 0.87], [0.0, 6.25, 0.92], [0.0, 9.82, 40.98], [1.26, 11.95, 41.42], [1.26, 8.12, 42.4], [3.79, 10.34, 0.87], [2.53, 6.25, 0.92], [2.53, 9.82, 40.98], [3.79, 11.95, 41.42], [3.79, 8.12, 42.4], [-2.53, 8.51, 2.02], [-1.26, 6.56, 2.95], [-2.53, 10.66, 3.25], [-1.26, 8.68, 4.21], [-2.53, 6.62, 5.02], [-1.26, 10.75, 5.56], [-2.53, 8.7, 6.39], [-1.26, 6.63, 7.15], [-2.53, 10.76, 7.8], [-1.26, 8.7, 8.58], [-2.53, 6.62, 9.31], [-1.27, 10.75, 10.01], [-2.53, 8.69, 10.77], [-1.26, 6.62, 11.48], [-2.53, 10.74, 12.21], [-1.26, 8.68, 12.97], [-2.53, 6.62, 13.64], [-1.27, 10.74, 14.41], [-2.53, 8.69, 15.16], [-1.26, 6.6, 15.79], [-2.53, 10.74, 16.68], [-1.24, 8.68, 17.33], [-2.53, 6.52, 17.88], [-0.06, 10.26, 18.96], [-1.27, 6.01, 19.91], [-1.23, 10.11, 21.22], [-1.27, 8.0, 22.52], [-2.54, 12.14, 21.99], [-2.53, 10.04, 23.37], [-1.27, 12.1, 24.11], [-2.53, 7.97, 24.76], [-1.27, 10.02, 25.54], [-2.53, 12.08, 26.27], [-1.27, 7.94, 26.96], [-2.53, 10.0, 27.72], [-1.27, 12.06, 28.44], [-2.53, 7.92, 29.16], [-1.27, 9.98, 29.9], [-2.53, 12.03, 30.62], [-1.27, 7.9, 31.34], [-2.53, 9.95, 32.08], [-1.27, 12.01, 32.8], [-2.53, 7.88, 33.52], [-1.26, 9.93, 34.27], [-2.53, 11.99, 34.98], [-1.26, 7.85, 35.7], [-2.53, 9.91, 36.47], [-1.26, 11.96, 37.15], [-2.53, 7.83, 37.86], [-1.26, 9.88, 38.69], [-2.53, 11.93, 39.31], [-1.26, 7.81, 40.02], [0.0, 2.32, 2.02], [1.27, 0.36, 2.95], [0.0, 4.47, 3.25], [1.27, 2.49, 4.21], [0.0, 0.43, 5.02], [1.27, 4.56, 5.56], [0.0, 2.51, 6.39], [1.27, 0.43, 7.15], [0.0, 4.56, 7.8], [1.26, 2.5, 8.58], [-0.0, 0.43, 9.31], [1.27, 4.56, 10.01], [-0.0, 2.5, 10.76], [1.26, 0.43, 11.48], [0.0, 4.55, 12.2], [1.26, 2.49, 12.97], [-0.01, 0.42, 13.66], [1.27, 4.55, 14.41], [-0.02, 2.48, 15.16], [1.25, 0.41, 15.79], [-0.01, 4.54, 16.56], [1.23, 2.48, 17.33], [-0.02, 0.39, 17.95], [0.04, 4.06, 18.96], [1.26, -0.18, 19.91], [1.22, 3.92, 21.23], [1.26, 1.81, 22.53], [-0.01, 5.95, 21.98], [-0.02, 3.85, 23.37], [1.26, 5.91, 24.11], [-0.01, 1.78, 24.76], [1.26, 3.82, 25.54], [-0.01, 5.89, 26.27], [1.26, 1.75, 26.96], [-0.0, 3.81, 27.72], [1.26, 5.86, 28.44], [-0.0, 1.73, 29.16], [1.26, 3.78, 29.9], [-0.0, 5.84, 30.62], [1.26, 1.7, 31.34], [-0.0, 3.76, 32.08], [1.26, 5.82, 32.8], [-0.0, 1.68, 33.52], [1.26, 3.74, 34.27], [-0.0, 5.79, 34.98], [1.26, 1.66, 35.7], [0.0, 3.71, 36.47], [1.26, 5.77, 37.15], [0.0, 1.64, 37.86], [1.26, 3.69, 38.69], [0.0, 5.74, 39.31], [1.26, 1.62, 40.02], [0.0, 8.51, 2.02], [1.27, 6.56, 2.95], [0.0, 10.66, 3.25], [1.27, 8.68, 4.21], [0.0, 6.62, 5.02], [1.27, 10.75, 5.56], [0.0, 8.7, 6.39], [1.26, 6.63, 7.15], [-0.0, 10.76, 7.8], [1.26, 8.7, 8.58], [0.0, 6.62, 9.31], [1.26, 10.75, 10.01], [-0.0, 8.69, 10.76], [1.27, 6.62, 11.48], [-0.01, 10.74, 12.2], [1.27, 8.68, 12.95], [0.01, 6.61, 13.66], [1.26, 10.74, 14.36], [0.02, 8.67, 15.16], [1.27, 6.61, 15.84], [0.01, 10.73, 16.56], [1.25, 8.71, 17.45], [0.01, 6.59, 17.95], [2.52, 10.29, 18.94], [0.05, 8.09, 20.21], [1.28, 5.96, 19.9], [1.27, 10.07, 21.15], [1.26, 8.01, 22.52], [-0.0, 12.14, 21.98], [0.01, 10.04, 23.37], [1.26, 12.11, 24.11], [-0.0, 7.97, 24.76], [1.26, 10.02, 25.54], [-0.0, 12.08, 26.27], [1.26, 7.94, 26.96], [-0.0, 10.0, 27.72], [1.26, 12.06, 28.44], [-0.0, 7.92, 29.16], [1.26, 9.98, 29.9], [-0.0, 12.03, 30.62], [1.26, 7.9, 31.34], [-0.0, 9.95, 32.08], [1.26, 12.01, 32.8], [-0.0, 7.87, 33.52], [1.26, 9.93, 34.27], [-0.0, 11.99, 34.98], [1.26, 7.85, 35.7], [0.0, 9.91, 36.47], [1.26, 11.96, 37.15], [0.0, 7.83, 37.86], [1.26, 9.88, 38.69], [0.0, 11.93, 39.31], [1.26, 7.81, 40.02], [2.53, 8.51, 2.02], [3.79, 6.56, 2.95], [2.53, 10.66, 3.25], [3.8, 8.68, 4.21], [2.53, 6.62, 5.02], [3.79, 10.75, 5.56], [2.53, 8.7, 6.39], [3.79, 6.63, 7.15], [2.53, 10.76, 7.8], [3.79, 8.7, 8.58], [2.53, 6.62, 9.31], [3.8, 10.75, 10.01], [2.53, 8.69, 10.76], [3.79, 6.62, 11.48], [2.53, 10.75, 12.18], [3.78, 8.68, 12.95], [2.53, 6.61, 13.66], [3.79, 10.74, 14.36], [2.52, 8.66, 15.17], [3.78, 6.61, 15.84], [2.52, 10.71, 16.52], [3.79, 8.71, 17.45], [2.52, 6.66, 17.96], [4.99, 8.09, 20.21], [2.52, 8.1, 20.15], [3.76, 5.96, 19.9], [3.77, 10.07, 21.15], [3.78, 8.01, 22.52], [2.52, 12.11, 22.0], [2.52, 10.03, 23.36], [3.79, 12.11, 24.11], [2.52, 7.97, 24.76], [3.78, 10.02, 25.54], [2.52, 12.08, 26.27], [3.79, 7.94, 26.96], [2.52, 10.0, 27.72], [3.79, 12.06, 28.44], [2.53, 7.92, 29.16], [3.79, 9.98, 29.9], [2.53, 12.03, 30.62], [3.79, 7.9, 31.34], [2.53, 9.95, 32.08], [3.79, 12.01, 32.8], [2.53, 7.87, 33.52], [3.79, 9.93, 34.27], [2.53, 11.99, 34.98], [3.79, 7.85, 35.7], [2.53, 9.91, 36.47], [3.79, 11.96, 37.15], [2.53, 7.83, 37.86], [3.79, 9.88, 38.69], [2.53, 11.93, 39.31], [3.79, 7.81, 40.02], [-2.54, 8.49, 19.68]], "top_of_the_easiest_route_A": [[-1.26, 10.34, 0.87], [-2.53, 6.25, 0.92], [-2.53, 9.82, 40.98], [-1.26, 11.95, 41.42], [-1.26, 8.12, 42.4], [1.26, 4.15, 0.87], [0.0, 0.06, 0.92], [0.0, 3.63, 40.98], [1.26, 5.76, 41.42], [1.26, 1.93, 42.4], [1.26, 10.34, 0.87], [0.0, 6.25, 0.92], [0.0, 9.82, 40.98], [1.26, 11.95, 41.42], [1.26, 8.12, 42.4], [3.79, 10.34, 0.87], [2.53, 6.25, 0.92], [2.53, 9.82, 40.98], [3.79, 11.95, 41.42], [3.79, 8.12, 42.4], [-2.52, 8.51, 2.02], [-1.26, 6.55, 2.95], [-2.52, 10.65, 3.26], [-1.26, 8.67, 4.21], [-2.52, 6.6, 5.02], [-1.26, 10.73, 5.57], [-2.52, 8.68, 6.4], [-1.26, 6.6, 7.15], [-2.52, 10.73, 7.81], [-1.26, 8.67, 8.58], [-2.52, 6.6, 9.32], [-1.26, 10.72, 10.02], [-2.52, 8.65, 10.77], [-1.25, 6.59, 11.49], [-2.52, 10.71, 12.21], [-1.26, 8.64, 12.96], [-2.52, 6.58, 13.67], [-1.26, 10.7, 14.4], [-2.52, 8.63, 15.16], [-1.24, 6.56, 15.84], [-2.53, 10.69, 16.6], [-1.25, 8.62, 17.35], [-2.52, 6.55, 17.98], [-2.55, 8.56, 19.54], [-1.26, 6.45, 20.09], [-1.21, 10.69, 18.72], [-2.55, 12.32, 22.22], [-2.63, 10.12, 23.35], [-1.28, 12.1, 24.22], [-2.57, 7.98, 24.67], [-1.3, 9.99, 25.54], [-2.56, 12.06, 26.32], [-1.29, 7.92, 26.93], [-2.55, 9.97, 27.72], [-1.28, 12.03, 28.45], [-2.55, 7.9, 29.14], [-1.28, 9.95, 29.89], [-2.54, 12.01, 30.62], [-1.28, 7.88, 31.33], [-2.54, 9.93, 32.08], [-1.28, 11.99, 32.8], [-2.54, 7.86, 33.51], [-1.27, 9.91, 34.26], [-2.54, 11.97, 34.98], [-1.27, 7.84, 35.69], [-2.53, 9.9, 36.47], [-1.27, 11.95, 37.15], [-2.53, 7.82, 37.86], [-1.27, 9.88, 38.69], [-2.53, 11.93, 39.31], [-1.26, 7.81, 40.02], [0.0, 2.32, 2.02], [1.27, 0.35, 2.95], [0.01, 4.46, 3.26], [1.27, 2.48, 4.21], [0.01, 0.41, 5.02], [1.27, 4.54, 5.57], [0.01, 2.49, 6.4], [1.27, 0.41, 7.15], [0.01, 4.54, 7.81], [1.27, 2.48, 8.58], [0.01, 0.4, 9.32], [1.27, 4.53, 10.01], [0.01, 2.46, 10.77], [1.27, 0.39, 11.5], [0.01, 4.52, 12.21], [1.27, 2.45, 12.96], [0.0, 0.38, 13.68], [1.27, 4.51, 14.4], [0.0, 2.44, 15.16], [1.27, 0.38, 15.84], [0.03, 4.5, 16.59], [1.25, 2.45, 17.38], [0.0, 0.38, 18.0], [1.3, 4.48, 18.89], [-0.02, 2.46, 19.66], [1.23, 0.33, 20.11], [3.04, 4.27, 20.94], [1.15, 2.16, 21.94], [0.04, 5.92, 22.1], [-0.04, 3.86, 23.34], [1.22, 5.91, 24.22], [-0.02, 1.78, 24.63], [1.23, 3.8, 25.54], [-0.03, 5.87, 26.31], [1.24, 1.73, 26.92], [-0.02, 3.78, 27.72], [1.24, 5.84, 28.46], [-0.02, 1.7, 29.13], [1.25, 3.76, 29.9], [-0.02, 5.82, 30.62], [1.25, 1.68, 31.33], [-0.01, 3.74, 32.08], [1.25, 5.8, 32.8], [-0.01, 1.66, 33.51], [1.25, 3.72, 34.26], [-0.01, 5.78, 34.98], [1.26, 1.65, 35.69], [-0.01, 3.7, 36.47], [1.26, 5.76, 37.15], [-0.0, 1.63, 37.86], [1.26, 3.68, 38.69], [-0.0, 5.73, 39.31], [1.26, 1.61, 40.02], [0.0, 8.51, 2.02], [1.27, 6.55, 2.95], [0.01, 10.65, 3.26], [1.27, 8.67, 4.21], [0.01, 6.6, 5.02], [1.27, 10.73, 5.57], [0.01, 8.68, 6.4], [1.27, 6.6, 7.15], [0.01, 10.73, 7.81], [1.27, 8.67, 8.58], [0.01, 6.6, 9.32], [1.27, 10.72, 10.02], [0.01, 8.65, 10.76], [1.27, 6.59, 11.49], [0.01, 10.71, 12.21], [1.27, 8.64, 12.95], [0.01, 6.58, 13.67], [1.28, 10.7, 14.38], [0.01, 8.63, 15.15], [1.28, 6.57, 15.86], [0.02, 10.69, 16.56], [1.27, 8.62, 17.37], [0.02, 6.55, 18.02], [1.3, 10.68, 18.72], [-0.02, 8.66, 19.6], [1.28, 6.59, 20.17], [1.12, 10.33, 21.12], [1.3, 8.17, 22.31], [-0.04, 12.26, 22.14], [-0.02, 10.13, 23.36], [1.25, 12.09, 24.2], [-0.02, 7.99, 24.69], [1.25, 9.99, 25.54], [-0.02, 12.06, 26.31], [1.25, 7.92, 26.92], [-0.02, 9.97, 27.71], [1.25, 12.03, 28.45], [-0.02, 7.9, 29.14], [1.25, 9.95, 29.89], [-0.02, 12.01, 30.62], [1.25, 7.88, 31.33], [-0.01, 9.93, 32.08], [1.25, 11.99, 32.8], [-0.01, 7.86, 33.51], [1.25, 9.91, 34.26], [-0.01, 11.97, 34.98], [1.26, 7.84, 35.69], [-0.01, 9.9, 36.47], [1.26, 11.95, 37.15], [-0.0, 7.82, 37.86], [1.26, 9.88, 38.69], [-0.0, 11.93, 39.31], [1.26, 7.81, 40.02], [2.53, 8.51, 2.02], [3.8, 6.55, 2.95], [2.54, 10.65, 3.26], [3.8, 8.67, 4.21], [2.54, 6.6, 5.02], [3.8, 10.73, 5.57], [2.54, 8.68, 6.4], [3.8, 6.6, 7.15], [2.54, 10.73, 7.81], [3.8, 8.67, 8.58], [2.54, 6.6, 9.32], [3.8, 10.72, 10.01], [2.54, 8.65, 10.76], [3.8, 6.59, 11.49], [2.54, 10.71, 12.2], [3.8, 8.64, 12.96], [2.54, 6.58, 13.67], [3.81, 10.7, 14.39], [2.54, 8.63, 15.15], [3.8, 6.56, 15.86], [2.55, 10.68, 16.55], [3.79, 8.62, 17.38], [2.53, 6.56, 18.03], [3.82, 10.65, 18.72], [2.51, 8.69, 19.69], [3.77, 6.57, 20.15], [3.78, 10.3, 21.12], [3.79, 8.17, 22.28], [2.45, 12.19, 22.1], [2.5, 10.07, 23.32], [3.77, 12.09, 24.17], [2.51, 7.97, 24.65], [3.76, 9.99, 25.53], [2.51, 12.06, 26.3], [3.77, 7.92, 26.91], [2.51, 9.97, 27.71], [3.77, 12.03, 28.46], [2.51, 7.9, 29.13], [3.77, 9.95, 29.9], [2.51, 12.01, 30.62], [3.78, 7.88, 31.33], [2.52, 9.93, 32.08], [3.78, 11.99, 32.8], [2.52, 7.86, 33.51], [3.78, 9.91, 34.27], [2.52, 11.97, 34.98], [3.79, 7.84, 35.69], [2.52, 9.9, 36.47], [3.79, 11.95, 37.15], [2.52, 7.82, 37.86], [3.79, 9.88, 38.69], [2.53, 11.93, 39.31], [3.79, 7.81, 40.02], [-1.28, 8.23, 22.1]]}, "notes_on_the_results": {"doubts": ["For In as an interstitial, or on a site beside an interstitial Cu atom, at the boundary: in this narrow cell it can travel through its periodic image, by a closed row of displaced atoms or by leaving a part of itself behind, which is no lone defect's route. Such forms, and the hops whose proposed paths do so, were set aside. ", "For In as an interstitial, or on a site beside an interstitial Cu atom, at the boundary: its highest hop along [1-10] moves 3 atoms at once, by 9.6 Å in all, in a cell only 8.0 Å wide, so its barrier may depend on that width.", "For In as an interstitial, or on a site beside an interstitial Cu atom, at the boundary: its highest hop along [11-1] moves 4 atoms at once, by 6.6 Å in all, in a cell only 8.0 Å wide, so its barrier may depend on that width."]}, "run_times": ["search for forms and paths on the learned potential PET-MAD, 39 runs (107 to 233 atoms): 2 to 5,978 s each on 8 vCPUs (AMD EPYC, AMD EPYC 9755, Intel Xeon).", "search for forms and paths on the learned potential PET-MAD, 4 runs (231 to 233 atoms): 71 to 8,823 s each on 16 vCPUs (AMD EPYC, AMD EPYC 9755, Intel Xeon).", "force constants on the learned potential PET-MAD, from which DFT's optimiser starts, 41 runs (231 to 233 atoms): 79 to 600 s each on 8 vCPUs (AMD EPYC, AMD EPYC 9755, Intel Xeon).", "r²SCAN relaxations of forms, paths and saddles in the DFT code, 54 runs (231 to 233 atoms): 12 to 375 s each on one H100.", "r²SCAN single point, with a search for lower electronic states, in the DFT code, 25 runs (107 to 233 atoms): 34 to 141 s each on one H100.", "PBEsol stresses of the perfect crystal, for its lattice, in the DFT code (1 atoms): 4 s on 16 vCPUs (AMD EPYC).", "PBEsol single point, with a search for lower electronic states, in the DFT code, 11 runs (231 to 233 atoms): 42 to 51 s each on one H100.", "RPBE stresses of the perfect crystal, for its lattice, in the DFT code (1 atoms): 5 s on 16 vCPUs (AMD EPYC).", "RPBE single point, with a search for lower electronic states, in the DFT code, 11 runs (231 to 233 atoms): 45 to 53 s each on one H100.", "r²SCAN single point, with a search for lower electronic states, in the DFT code, 5 runs (107 to 232 atoms): 30 to 110 s each on one H200.", "PBEsol single point, with a search for lower electronic states, in the DFT code (232 atoms): 45 s on one H200.", "RPBE single point, with a search for lower electronic states, in the DFT code (232 atoms): 41 s on one H200.", "r²SCAN relaxations of forms, paths and saddles in the DFT code, 5 runs (107 to 108 atoms): 109 to 259 s each on 8 vCPUs (AMD EPYC).", "PBEsol single point, with a search for lower electronic states, in the DFT code, 4 runs (107 to 108 atoms): 311 to 441 s each on 8 vCPUs (AMD EPYC).", "RPBE single point, with a search for lower electronic states, in the DFT code, 4 runs (107 to 108 atoms): 323 to 346 s each on 8 vCPUs (AMD EPYC).", "r²SCAN single point, with a search for lower electronic states, in the DFT code (108 atoms): 371 s on 16 vCPUs (AMD EPYC)."]}